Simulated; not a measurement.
{"formula": "CrPd12Cu3", "space_group": "P4/mmm", "property": "electric field gradients and quadrupole couplings", "method": {"name": "r²SCAN", "program": "dft", "known_error": "In our tests on 74 crystals, none a known magnet or with a U, 83 quadrupole couplings lay typically 10% from the measured ones, but small ones can be far off, and in four salts with nearly degenerate d orbitals Fe's Mössbauer splittings were mostly 1.6 to 3 times too large."}, "notes": ["The gradients are those of the magnetic state, whose order, uneven filling of the orbitals or slight distortion can give a site a gradient or an asymmetry that the structure's symmetry forbids. An NQR line leaves out the hyperfine field of that order, which would split it.", "The remaining notes are on the crystal's structure and ground state.", "r²SCAN puts the magnetic metals Cr, Fe and Co too low in energy beside many of their compounds, so one that has been made can seem unstable, most of all where that element is among its competing phases.", "r²SCAN can give a metal moments that are too large, or that the real one lacks, and can choose the wrong order."], "caution": "Some of these results are doubtful; see the notes after them.", "values": {"sites": null}, "structure": {"cell": {"a": 3.853, "c": 15.389}, "sites": [["Cr", "1a", 0, 0, 0], ["Pd", "1c", 0.5, 0.5, 0], ["Pd", "1d", 0.5, 0.5, 0.5], ["Pd", "2h", 0.5, 0.5, 0.2519], ["Pd", "4i", 0, 0.5, 0.1271], ["Pd", "4i", 0, 0.5, 0.3762], ["Cu", "1b", 0, 0, 0.5], ["Cu", "2g", 0, 0, 0.2525]], "relaxed_in": "r²SCAN", "starting_structure": "a calculated one from the Alexandria database"}, "ground_state": {"method": "r²SCAN", "program": "dft", "energy_above_hull_meV_per_atom": 6, "magnetic_order": "antiferromagnetic"}, "notes_on_the_results": {"notes": ["The gradients are for atoms at rest. Vzz is the tensor's principal value of largest size, in 10²¹ V/m², and η its asymmetry. C_Q is the size of eQVzz/h, for ⁶³Cu, which has spin 3/2 and Q = −220 mb (Stone, IAEA, INDC(NDS)-0833, 2021). A site's number counts its element's sites in the structure's order. None is given as a value, since a gradient at Cu didn't settle.", "The gradient at Cu1 didn't settle, since its Vzz of about +0.04 changes by 0.09 on a coarser mesh of k-points.", "At Cu2, Vzz = +0.111 along c and η = 0, so ⁶³Cu has C_Q = 0.591 MHz and its NQR line at 0.295 MHz. A coarser mesh of k-points changes it by 31%.", "By Löwdin's projections, Cu2's d orbitals hold 9.78 electrons, and dxy + dx²−y² − (dxz + dyz)/2 − dz² is 0.00, with z along the axis of Vzz. These counts move charge from anions to cations, so they compare only between sites with like neighbours, and to about 0.03 electron. A positive imbalance makes Vzz more positive, but uneven p orbitals, which aren't counted, often outweigh it.", "Vzz at other sites: Cr +1.15, Pd1 −3.90, Pd2 +1.86, Pd3 +0.84, Pd4 −1.33, Pd5 +1.28.", "At another element's site that isn't called unsure, a coarser mesh of k-points may change the gradient by up to a quarter, or by 0.04 × 10²¹ V/m² where it is small."]}, "run_times": {"this_property": ["r²SCAN single point with electric field gradients, 2 runs (32 atoms, spin-polarised): 51 s (128 k-points) and 80 s (256 k-points) on 16 vCPUs (AMD EPYC).", "r²SCAN single point (32 atoms, 400 k-points, spin-polarised): 2.5 min on 16 vCPUs (Intel Xeon).", "Together these used 75 vCPU-minutes."]}}